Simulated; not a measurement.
{"subject": "A step of wet etching: the Si–Si bond of Si(SiH₃)F₂–SiH₃, attacked in water by H₂O₂ with H₃O⁺, as an oxidant, with 3 further water molecules", "context": "The cluster is a free molecule that stands for one site of silicon, with no lattice to hold it. The etchant is met in acid peroxide baths. Clusters and etchants are crossed systematically, so this needn't be a workable etch, and one step's rate isn't a film's etch rate.", "cluster_smiles": "F[Si:1](F)([SiH3])[SiH3:2]", "etchant_smiles": "[OH:3][OH:4].[OH3+]", "numbered_atoms": "1 is the centre, 2 leaves it, and 3 or an atom like it attacks, and parts from 4. Protons on N, O, S and halogens are free to move, so the names are of the starting forms.", "total_charge": 1, "method": {"search": "A learned potential (OrbMol-v2), with a correction for the solvent that we fitted to DFT, searched at random for the complexes, intermediates and saddles, with protons passing directly or by way of the other molecules. It kept only paths on which the named etchant breaks the named bond, though a water may bind the centre too, and which leave the cluster's other bonds whole. So an attack by another of the molecules, on another bond or on a capping group may be faster. Most of that search ran on a quicker network that we taught to copy the potential, which then refined the lowest. All structures are closed shells, so no path by way of radicals, or of the solid's own electrons and holes, was searched.", "structures_and_vibrations": "B3LYP-D4 in PySCF, in a C-PCM continuum of water with SMD's radii (but at least 2 Å for metals), then converged the lowest candidates, followed each saddle downhill to both its ends by relaxations in short steps, and gave the vibrations, by differences of its forces. Its basis is def2-SVP on H to F, and def2-TZVP on heavier atoms without the main groups' f functions, with diffuse functions on N, chalcogens and halogens. Every structure, vibration and energy here is from DFT or beyond. ", "energies": "Final energies are single points by PySCF, in the def2-TZVPD basis with density fitting, in SMD's continuum of water at 25 °C, with SMD18's radii for Br and I and at least 2 Å for each metal. Elements past Kr have def2's scalar-relativistic core potentials, and there is no other relativity, no spin–orbit coupling and no counterpoise correction. The second continuum is C-PCM, with 1.2 times the van der Waals radii (1.32 Å for H, and at least 2.4 Å for metals) and no surface tensions. The values in a vacuum are on the same structures. There most ions with two or more negative charges don't bind their last electrons, which only the basis holds in. CCSD(T) is a composite estimate of its basis limit in a vacuum, with ωB97M-V's solvation energy added: Hartree–Fock in quadruple zeta, MP2's correlation extrapolated from triple and quadruple zeta (both by PySCF), and Psi4's DLPNO-CCSD(T) less its local MP2 in triple zeta, with its normal cut-offs, but for a tight one on pairs and looser ones on triples. The bases are jun-cc-pV(n+d)Z for H, B to F and Al to Cl, cc-pwCVnZ for the d block, and aug-cc-pwCVnZ less its highest diffuse shell for the heavier p block, with core potentials from Cu on. The d block's outer cores and the heavier p block's d shells are correlated, and other cores are frozen. On 14 small reactions of ours, the local approximation was 0.014 eV (0.6% of their mean size) from canonical CCSD(T) on average, and at most 0.04 eV (3%), and bound every complex a little too weakly.", "charges_and_bond_orders": "Charges, Wiberg's bond orders (both in intrinsic atomic orbitals) and frontier levels are ωB97M-V's in SMD. Atoms are numbered by their lines in that point's own structure, and angles are in degrees.", "free_energies": "A free energy adds to each method's energy the zero-point and thermal terms of a rigid rotor and harmonic oscillator, with Grimme's free-rotor entropy for soft modes, at 1 mol/L. Each state is the lowest arrangement that was found for it, with no symmetry number or entropy of conformers, so values are for one bond. Changes of conformer and of hydrogen bonds, the moves of protons away from an intermediate's centre or within the reactants' and products' complexes, and a metal's uptake of water are all taken to be fast.", "barriers_and_rates": "The barrier is the largest rise in free energy along the path, from the separate reactants, their complex, or any intermediate that is reached before that rise's top. B3LYP-D4, with estimated thermal terms, judges which minima off the path are so reached. But where such a minimum seemed deep enough to raise the barrier, and its way in lay within about 30 kJ/mol of that top, ωB97M-V at 25 °C settles it for all methods. Every method's barrier is along the path that is lowest by ωB97M-V, which needn't be its own lowest. Rates are Eyring's, with no tunnelling or recrossing. The continuum is that of pure water at 25 °C at every temperature, which is a rough stand-in for a hot or concentrated bath, and its own entropy is counted in the energy. Bringing molecules together costs a gas's entropy here, so a barrier from the separate reactants probably grows too fast with temperature, by roughly 15 kJ/mol in 100 K, and these rates give no reliable activation energy."}, "known_errors": "These calculations missed their check against measurements, in every method. On 31 measured rates of molecules in water, ωB97M-V's barriers are 13 kJ/mol (17%) off on average, which is over a hundredfold in rate. It orders 49 of 53 clearly different pairs of molecules' rates rightly, but its differences are about as far off as the measured ones are large. Against 19 etch rates of Si, Ge and their compounds, each taken as one site's barrier, it's 27 kJ/mol (30%) off, and orders only 16 of 21 clear pairs rightly, so it doesn't predict selectivities. Its 22 activation energies are 30 kJ/mol (51%) too low on average. No molecule tested an oxidation, fluoride's attack on Si, or any bond of Si or Ge but Si–O, and nothing tested HfO₂, ZrO₂, a low-k film or any III–V compound but AlN. For Si–Si and Si–H bonds, ωB97M-V's barriers are 4 kJ/mol (5%) off on average against five etch rates of silicon, in baths with no oxidant. In our oxidations by peroxides, ωB97M-V is on average 14 kJ/mol (about 12% of the barrier) above CCSD(T) at 100 highest saddles whose O–O is over 1.7 Å, by up to 49, but on average level with it at 292 shorter ones. So a barrier with a long O–O is probably too high, and its choice between two mechanisms with unlike O–O lengths is unreliable. The products' complex is the lowest oxidised form that was found, which may lie further steps beyond the last saddle. In our own tests, three new searches in place of the one, with an earlier and less thorough way of following them up, moved 102 barriers by 4 kJ/mol (6%) on average, 13 of them by over 10, and by at most 26. Converging and vibrating the structures again in a triple-zeta basis on every atom moved 21 smaller cases' barriers by 1.2 kJ/mol (1.4%) on average, and by at most 4. The forces leave out the grid's response. Adding it, on a finer grid, moved 34 structures' free energies by 0.3 kJ/mol on average (0.4% of a typical barrier), and by at most 3.", "separate_reactants": {"about": "The zero of every level is the cluster alone at 1 mol/L, and the etchant together with its waters at 1 mol/L, each in the continuum. That leaves out the coming together of H₂O₂ and H₃O⁺ from a dilute bath, whose free energy is +17 kJ/mol by ωB97M-V at 1 mol/L, from three waters round each. The etchant's waters are arranged as in a further search, for forms with fewer hydrogen bonds, whose softer vibrations lower the free energy. ", "cluster": {"centre": "Si2", "centre's_charge": 1.17, "centre's_neighbours": [{"atoms": "Si2–Si5", "group": "SiH₃, which leaves", "length_ang": 2.356, "bond_order": 0.94, "charge": 0.35}, {"atoms": "Si2–F1", "group": "F", "length_ang": 1.63, "bond_order": 0.62, "charge": -0.58, "hydrogen_bonds_accepted": 0, "angle_from_the_leaving_atom": 108}, {"atoms": "Si2–F3", "group": "F", "length_ang": 1.63, "bond_order": 0.62, "charge": -0.58, "hydrogen_bonds_accepted": 0, "angle_from_the_leaving_atom": 108}, {"atoms": "Si2–Si4", "group": "SiH₃", "length_ang": 2.356, "bond_order": 0.94, "charge": 0.35, "angle_from_the_leaving_atom": 120}], "highest_filled_eV": -9.652, "lowest_empty_eV": 0.825}, "etchant_with_its_waters": {"molecules": "H₂O₂ + H₃O⁺ + 3 H₂O", "highest_filled_eV": -10.837, "imaginary_modes_counted_as_real_per_cm": ["13i"]}}, "mechanism": "oxidation in several steps", "lowest_path_found": [{"point": "the reactants' complex", "molecules": "Si₃H₆F₂ + H₂O₂ + H₃O⁺ + 3 H₂O", "free_energy_at_25_C_kJ_per_mol": {"ωB97M-V": 30.5, "PBE0-D3(BJ)": 31.2, "r²SCAN-D4": 29.3, "LC-ωPBE-D3(BJ)": 32.6, "ωB97M-V in C-PCM": 31.2}, "energy_without_thermal_terms_by_ωB97M-V_kJ_per_mol": -30.2, "centre": "Si2", "centre's_charge": 1.15, "centre's_neighbours": [{"atoms": "Si2–Si5", "group": "SiH₃, which leaves", "length_ang": 2.356, "bond_order": 0.94, "charge": 0.37}, {"atoms": "Si2–F1", "group": "F", "length_ang": 1.64, "bond_order": 0.6, "charge": -0.57, "hydrogen_bonds_accepted": 1, "angle_from_the_leaving_atom": 109}, {"atoms": "Si2–F3", "group": "F", "length_ang": 1.637, "bond_order": 0.61, "charge": -0.59, "hydrogen_bonds_accepted": 0, "angle_from_the_leaving_atom": 107}, {"atoms": "Si2–Si4", "group": "SiH₃", "length_ang": 2.357, "bond_order": 0.94, "charge": 0.35, "angle_from_the_leaving_atom": 123}]}, {"point": "saddle 1", "what": "Between the two ends of its descents, Si2–O6 forms and H18 moves from O6 to O10.", "unstable_mode_per_cm": "302i", "that_mode_mostly_changes": ["O6–H18", "O10–H18"], "free_energy_at_25_C_kJ_per_mol": {"ωB97M-V": 54.1, "PBE0-D3(BJ)": 51.3, "r²SCAN-D4": 40.1, "LC-ωPBE-D3(BJ)": 54.8, "ωB97M-V in C-PCM": 66.4}, "energy_without_thermal_terms_by_ωB97M-V_kJ_per_mol": -8.6, "note": "By ωB97M-V, with the thermal terms, it lies under a neighbouring minimum, and so is no barrier from that side.", "centre": "Si2", "centre's_charge": 1.14, "centre's_neighbours": [{"atoms": "Si2–Si5", "group": "SiH₃, which leaves", "length_ang": 2.353, "bond_order": 0.93, "charge": 0.34}, {"atoms": "Si2–F1", "group": "F", "length_ang": 1.716, "bond_order": 0.48, "charge": -0.64, "hydrogen_bonds_accepted": 0, "angle_from_the_leaving_atom": 94}, {"atoms": "Si2–F3", "group": "F", "length_ang": 1.677, "bond_order": 0.55, "charge": -0.57, "hydrogen_bonds_accepted": 1, "angle_from_the_leaving_atom": 114}, {"atoms": "Si2–Si4", "group": "SiH₃", "length_ang": 2.362, "bond_order": 0.91, "charge": 0.33, "angle_from_the_leaving_atom": 128}, {"atoms": "Si2–O6", "group": "O(O)", "length_ang": 1.931, "bond_order": 0.4, "charge": -0.45, "hydrogen_bonds_accepted": 1, "angle_from_the_leaving_atom": 91}], "other_changing_bonds": [{"atoms": "O6–H18", "length_ang": 1.258, "bond_order": 0.37}, {"atoms": "O10–H18", "length_ang": 1.162, "bond_order": 0.46}]}, {"point": "intermediate 1", "what": "an adduct", "molecules": "Si₃H₇O₂F₂⁻ + 2 H₃O⁺ + 2 H₂O", "free_energy_at_25_C_kJ_per_mol": {"ωB97M-V": 58.4, "PBE0-D3(BJ)": 56.1, "r²SCAN-D4": 44.4, "LC-ωPBE-D3(BJ)": 60.2, "ωB97M-V in C-PCM": 73.4}, "energy_without_thermal_terms_by_ωB97M-V_kJ_per_mol": -8.5, "centre": "Si2", "centre's_charge": 1.15, "centre's_neighbours": [{"atoms": "Si2–Si5", "group": "SiH₃, which leaves", "length_ang": 2.354, "bond_order": 0.92, "charge": 0.33}, {"atoms": "Si2–F1", "group": "F", "length_ang": 1.725, "bond_order": 0.47, "charge": -0.65, "hydrogen_bonds_accepted": 0, "angle_from_the_leaving_atom": 93}, {"atoms": "Si2–F3", "group": "F", "length_ang": 1.683, "bond_order": 0.55, "charge": -0.57, "hydrogen_bonds_accepted": 1, "angle_from_the_leaving_atom": 114}, {"atoms": "Si2–Si4", "group": "SiH₃", "length_ang": 2.364, "bond_order": 0.9, "charge": 0.32, "angle_from_the_leaving_atom": 128}, {"atoms": "Si2–O6", "group": "O(O)", "length_ang": 1.882, "bond_order": 0.44, "charge": -0.48, "hydrogen_bonds_accepted": 1, "angle_from_the_leaving_atom": 93}]}, {"point": "saddle 2", "what": "Between the two ends of its descents, Si5–O7 forms, Si2–Si5 breaks, O6–O7 breaks and H20 moves from O8 to O6.", "unstable_mode_per_cm": "325i", "that_mode_mostly_changes": ["O6–O7", "Si5–O7", "O6–H20"], "free_energy_at_25_C_kJ_per_mol": {"ωB97M-V": 90.2, "PBE0-D3(BJ)": 77.6, "r²SCAN-D4": 48.5, "LC-ωPBE-D3(BJ)": 102.5, "ωB97M-V in C-PCM": 113.4}, "energy_without_thermal_terms_by_ωB97M-V_kJ_per_mol": 28.1, "centre": "Si2", "centre's_charge": 1.28, "centre's_neighbours": [{"atoms": "Si2–Si5", "group": "SiH₃, which leaves", "length_ang": 2.45, "bond_order": 0.73, "charge": 0.27}, {"atoms": "Si2–F1", "group": "F", "length_ang": 1.704, "bond_order": 0.49, "charge": -0.62, "hydrogen_bonds_accepted": 0, "angle_from_the_leaving_atom": 162}, {"atoms": "Si2–F3", "group": "F", "length_ang": 1.669, "bond_order": 0.55, "charge": -0.61, "hydrogen_bonds_accepted": 0, "angle_from_the_leaving_atom": 87}, {"atoms": "Si2–Si4", "group": "SiH₃", "length_ang": 2.357, "bond_order": 0.9, "charge": 0.28, "angle_from_the_leaving_atom": 100}, {"atoms": "Si2–O7", "group": "O(O)", "length_ang": 1.738, "bond_order": 0.62, "charge": -0.53, "hydrogen_bonds_accepted": 1, "angle_from_the_leaving_atom": 78}], "other_changing_bonds": [{"atoms": "Si5–O7", "length_ang": 2.706, "bond_order": 0.1}, {"atoms": "O6–O7", "length_ang": 1.578, "bond_order": 0.84}, {"atoms": "O6–H20", "length_ang": 1.469, "bond_order": 0.22}, {"atoms": "O8–H20", "length_ang": 1.052, "bond_order": 0.61}]}, {"point": "the products' complex", "molecules": "Si₃H₆OF₂ + H₃O⁺ + 4 H₂O", "free_energy_at_25_C_kJ_per_mol": {"ωB97M-V": -529.8, "PBE0-D3(BJ)": -504.8, "r²SCAN-D4": -521.9, "LC-ωPBE-D3(BJ)": -518.5, "ωB97M-V in C-PCM": -534.9}, "energy_without_thermal_terms_by_ωB97M-V_kJ_per_mol": -594.3, "centre": "Si2", "centre's_charge": 1.61, "centre's_neighbours": [{"atoms": "Si2–Si5", "group": "SiH₃(O), which leaves", "length_ang": 3.186, "bond_order": 0, "charge": 1.03}, {"atoms": "Si2–F1", "group": "F", "length_ang": 1.622, "bond_order": 0.62, "charge": -0.59, "hydrogen_bonds_accepted": 0}, {"atoms": "Si2–F3", "group": "F", "length_ang": 1.62, "bond_order": 0.62, "charge": -0.57, "hydrogen_bonds_accepted": 1}, {"atoms": "Si2–Si4", "group": "SiH₃", "length_ang": 2.332, "bond_order": 0.93, "charge": 0.36}, {"atoms": "Si2–O7", "group": "O(Si)", "length_ang": 1.606, "bond_order": 0.78, "charge": -1.01, "hydrogen_bonds_accepted": 0}]}], "barrier": {"at_25_C_kJ_per_mol": {"ωB97M-V": 90.2, "PBE0-D3(BJ)": 77.6, "r²SCAN-D4": 48.5, "LC-ωPBE-D3(BJ)": 102.5, "ωB97M-V in C-PCM": 113.4}, "range_over_the_methods_kJ_per_mol": 64.9, "that_range_as_percent_of_ωB97M-V's_barrier": 72, "by_ωB97M-V_it_runs": "from the separate reactants to saddle 2", "its_parts_by_ωB97M-V_kJ_per_mol": {"energy_in_a_vacuum": 77.1, "the_continuum": -49.0, "zero_point_energy": 4.1, "thermal_enthalpy": -3.1, "minus_T_times_entropy": 61.1}, "the_same_rise_by_the_structures'_B3LYP-D4_kJ_per_mol": 81.6}, "rates": [{"celsius": 25, "barrier_by_ωB97M-V_kJ_per_mol": 90.2, "log10_of_the_rate_per_second_with_1_mol_per_L_of_etchant_with_its_parts_together": {"ωB97M-V": -3.0, "PBE0-D3(BJ)": -0.8, "r²SCAN-D4": 4.3, "LC-ωPBE-D3(BJ)": -5.2, "ωB97M-V in C-PCM": -7.1}}, {"celsius": 80, "barrier_by_ωB97M-V_kJ_per_mol": 101.6, "log10_of_the_rate_per_second_with_1_mol_per_L_of_etchant_with_its_parts_together": {"ωB97M-V": -2.2, "PBE0-D3(BJ)": -0.3, "r²SCAN-D4": 4.0, "LC-ωPBE-D3(BJ)": -4.0, "ωB97M-V in C-PCM": -5.6}}], "net_reaction": {"about": "That bond's reaction with the neutral reagent, between separate molecules in the continuum with no explicit water, each at 1 mol/L but for water, which is pure. The path's own products may differ from these, as by taking up water. Against eight measured equilibria, ωB97M-V's net reactions are 28 kJ/mol (109%) too favourable for the four in which HF replaces a borate's OH, and 6 (47%) off on average for the rest.", "smiles": "F[Si](F)([SiH3])[SiH3] + OO >> F[Si](F)([SiH3])O[SiH3] + O", "free_energy_at_25_C_kJ_per_mol": {"ωB97M-V": -549.8, "PBE0-D3(BJ)": -523.6, "r²SCAN-D4": -539.0, "LC-ωPBE-D3(BJ)": -538.9, "CCSD(T)": -560.7, "ωB97M-V in C-PCM": -552.3}, "energy_without_thermal_terms_by_ωB97M-V_kJ_per_mol": -565.6}, "starts_in_the_search": 6346, "series": ["Si–SiH₃, with F or SiH₃ on the centre, in which what changes is the number of SiH₃ groups on the centre", "Si(SiH₃)–SiH₃, with H or F on the centre, in which what changes is the number of F groups on the centre", "Si(SiH₃)–SiH₃, with OH or F on the centre, in which what changes is the number of F groups on the centre", "MF₂ with two M′H₃ groups, one of which leaves, in which what changes is the elements M and M′", "Si(SiH₃)F₂–SiH₃ with each etchant"], "structures_ang": {"the separate cluster": ["F 0.910 0.989 1.767", "Si 0.670 0.075 0.439", "F 2.112 -0.649 0.212", "Si 0.292 1.518 -1.384", "Si -0.909 -1.588 0.980", "H 1.452 2.432 -1.536", "H -0.944 2.298 -1.127", "H 0.124 0.700 -2.611", "H -2.196 -0.929 1.316", "H -0.420 -2.374 2.141", "H -1.090 -2.474 -0.197"], "the reactants' complex": ["F -0.305 -2.433 -0.100", "Si 1.028 -1.985 -0.943", "F 1.935 -3.344 -0.832", "Si 2.173 -0.326 0.278", "Si 0.458 -1.723 -3.213", "O -1.889 0.141 -0.812", "O -0.562 0.381 -1.289", "O -0.344 2.360 2.265", "O 0.073 2.841 -0.404", "O -1.962 0.463 1.815", "O -1.070 -1.812 2.588", "H 2.386 0.863 -0.582", "H 1.374 0.051 1.468", "H 3.491 -0.857 0.714", "H -1.016 -1.682 -3.368", "H 1.066 -0.474 -3.732", "H 0.996 -2.876 -3.984", "H -2.461 0.610 -1.448", "H -0.351 1.301 -0.958", "H -0.100 2.618 1.342", "H 0.477 2.031 2.665", "H -1.287 1.222 2.044", "H 0.978 3.066 -0.678", "H -0.485 3.553 -0.756", "H -1.588 -0.430 2.163", "H -1.989 0.390 0.815", "H -0.299 -1.737 3.173", "H -0.728 -2.211 1.767"], "saddle 1": ["F 2.418 2.148 -0.955", "Si 1.272 1.353 0.044", "F 0.151 1.406 -1.202", "Si 2.679 -0.540 0.181", "Si 1.116 3.144 1.562", "O -0.023 0.338 1.054", "O -1.256 1.057 1.295", "O -0.286 -2.680 -1.656", "O -1.501 -0.419 -2.181", "O -0.723 -1.969 0.864", "O -3.144 -0.170 -0.319", "H 2.230 -1.608 1.111", "H 2.802 -1.133 -1.180", "H 4.029 -0.087 0.609", "H 2.455 3.775 1.721", "H 0.192 4.189 1.040", "H 0.641 2.734 2.909", "H -0.368 -0.865 0.930", "H -1.340 1.009 2.266", "H -0.685 -3.499 -1.994", "H -0.832 0.270 -1.942", "H 0.650 -2.710 -1.919", "H -2.247 -0.340 -1.429", "H -1.042 -1.312 -2.063", "H -0.210 -2.506 1.491", "H -0.535 -2.324 -0.054", "H -2.584 0.286 0.353", "H -3.859 0.451 -0.534"], "intermediate 1": ["F 2.427 2.161 -0.910", "Si 1.258 1.351 0.067", "F 0.158 1.456 -1.202", "Si 2.675 -0.539 0.154", "Si 1.141 3.130 1.603", "O -0.007 0.332 1.018", "O -1.235 1.057 1.294", "O -0.333 -2.664 -1.668", "O -1.505 -0.359 -2.173", "O -0.735 -2.014 0.827", "O -3.127 -0.160 -0.295", "H 2.210 -1.664 1.007", "H 2.859 -1.061 -1.229", "H 4.008 -0.106 0.654", "H 2.497 3.711 1.800", "H 0.270 4.222 1.081", "H 0.624 2.730 2.939", "H -0.212 -2.555 1.445", "H -1.304 0.986 2.264", "H -0.765 -3.467 -2.003", "H -0.831 0.324 -1.926", "H 0.601 -2.731 -1.931", "H -2.248 -0.294 -1.412", "H -1.054 -1.254 -2.075", "H -0.553 -2.352 -0.110", "H -0.394 -0.986 0.894", "H -2.563 0.300 0.374", "H -3.860 0.447 -0.488"], "saddle 2": ["F -2.084 0.907 2.097", "Si -2.199 0.220 0.542", "F -3.811 -0.102 0.835", "Si -1.849 2.189 -0.703", "Si -2.317 -1.427 -1.268", "O 0.192 -0.312 2.016", "O -0.790 -0.746 0.860", "O 1.676 1.454 0.999", "O 1.887 0.814 -1.502", "O 3.026 -2.034 1.214", "O 1.276 -1.571 -0.558", "H -1.025 1.870 -1.903", "H -3.143 2.746 -1.183", "H -1.144 3.254 0.064", "H -1.110 -1.540 -2.133", "H -3.429 -0.965 -2.152", "H -2.671 -2.802 -0.810", "H -0.444 0.135 2.614", "H 0.432 -1.324 -0.072", "H 1.046 0.727 1.425", "H 1.221 1.196 -2.101", "H 1.267 2.330 1.125", "H 3.259 -2.974 1.290", "H 2.751 0.978 -1.917", "H 1.563 -0.730 -1.029", "H 2.672 -1.789 2.085", "H 1.992 -1.784 0.165", "H 1.755 1.282 -0.003"], "the products' complex": ["F -2.634 -2.004 -1.621", "Si -1.932 -0.859 -0.712", "F -2.050 -1.506 0.768", "Si -3.115 1.139 -0.932", "Si 0.993 -1.378 -1.864", "O -0.740 1.212 1.076", "O -0.381 -0.820 -1.128", "O 1.029 -0.286 2.173", "O 0.382 -2.768 1.861", "O 2.891 0.543 0.632", "O 1.153 2.337 -0.561", "H -4.195 0.934 -1.931", "H -3.717 1.509 0.370", "H -2.198 2.197 -1.413", "H 1.759 -0.208 -2.344", "H 0.613 -2.244 -3.005", "H 1.783 -2.152 -0.883", "H -1.149 1.860 1.671", "H 1.008 2.197 -1.511", "H 0.256 0.278 1.803", "H 0.809 -1.273 2.022", "H 1.840 -0.021 1.596", "H -0.520 -2.737 1.498", "H 0.912 -3.211 1.179", "H 3.613 1.001 1.091", "H 2.388 1.246 0.155", "H -0.143 1.728 0.481", "H 1.344 3.284 -0.471"]}, "run_times": ["search by a learned potential (OrbMol-v2) plus a model of solvation (28 atoms): 574 s on 32 vCPUs (AMD EPYC).", "convergence of saddles, with the descents to their ends, by B3LYP-D4 in C-PCM water, in PySCF, 3 runs (28 atoms): 766 to 1,079 s each on 8 vCPUs (AMD EPYC, Intel Xeon).", "relaxation of the lowest candidates by B3LYP-D4 in C-PCM water, in PySCF, 3 runs (28 atoms): 417 to 430 s each on 8 vCPUs (AMD EPYC, Intel Xeon).", "vibrations by B3LYP-D4 in C-PCM water, in PySCF, 5 runs (28 atoms): 488 to 665 s each on 32 vCPUs (AMD EPYC).", "def2-TZVPD single points in PySCF, in four functionals in SMD water, and in ωB97M-V also in C-PCM and a vacuum, 11 runs (3 to 28 atoms): 18 to 1,278 s each on 4 vCPUs (AMD EPYC, Intel Xeon).", "search by a learned potential (OrbMol-v2) plus a model of solvation, 3 runs (11 to 17 atoms): 17 to 549 s each on 16 vCPUs (AMD EPYC, Intel Xeon).", "relaxation of the lowest candidates by B3LYP-D4 in C-PCM water, in PySCF, 5 runs (3 to 17 atoms): 17 to 227 s each on 4 vCPUs (AMD EPYC).", "vibrations by B3LYP-D4 in C-PCM water, in PySCF, 4 runs (3 to 12 atoms): 7 to 282 s each on 4 vCPUs (AMD EPYC).", "vibrations by B3LYP-D4 in C-PCM water, in PySCF (17 atoms): 222 s on 16 vCPUs (AMD EPYC).", "search by a learned potential (OrbMol-v2) plus a model of solvation, 2 runs (3 to 4 atoms): 10 to 60 s each on 4 vCPUs (AMD EPYC)."]}